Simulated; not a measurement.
{"formula": "ZrS2", "space_group": "P-3m1", "property": "point defect", "of": {"defect": "interstitial Li"}, "method": {"name": "r²SCAN+rVV10 supercell at one k-point, searched from several starting structures in PBEsol, corrected for its size, and set against HSE06's band edges, with the energies of the states that are stable or nearly so from a larger supercell of 108 atoms", "program": "VASP 6.6.1, with our DFT code for the band edges and the permittivity, and pydefect 0.10.1 for the correction", "known_error": "This sort of defect wasn't checked systematically, but donors' levels deeper than 0.1 eV were 0.4 eV from measured ones on average, and anion vacancies' 0.6 eV; formation energies were 0.5 eV off for Schottky and Frenkel pairs, nearly all in halides, and a like calculation of neutral oxygen vacancies was 0.8 eV off; those tests had no larger supercell."}, "notes": ["Charges from +1 to −1 were calculated, in a supercell of 54 atoms whose images lie 11.0 Å apart. There, at one mean-value k-point, away from Γ, VASP relaxed seven defect structures with PBEsol, and then, with r²SCAN+rVV10, the best at each charge that the defect held. A relaxation stops, often at its first step in the second functional, once it is predicted to gain under 4 meV more in the first or 8 meV in the second, and that gain is counted. One that runs out of steps may have up to 50 meV left. The size correction (after Kumagai and Oba) uses a static permittivity of 6 to 43 by axis.", "Only the nearest neighbours are listed, so longer bonds may be left out.", "The remaining notes are on the crystal's structure and ground state.", "The gap in r²SCAN+rVV10 is typically 20 to 30% too narrow, by our tests."], "values": {"host_band_gap_eV": 1.68, "stable_charges": [1, 0], "transition_levels": [{"charges": "+1/0", "above_valence_band_eV": 1.66, "below_conduction_band_eV": 0.02, "kind": "shallow donor"}], "formation_energy_with_fermi_level_at_valence_band_top_eV": {"+1": -1.39, "0": 0.27}, "formation_energy_with_fermi_level_in_mid_gap_eV": -0.55, "growth_for_these_energies": {"favours_the_defect": "most", "chemical_potentials_from_elements_at_0_K_eV": {"Li": -1.99}, "in_equilibrium_with": ["solid LiZr₄S₈ from Alexandria"]}}, "structure": {"cell": {"a": 3.674, "c": 5.862}, "sites": [["Zr", "1a", 0, 0, 0], ["S", "2d", "1/3", "2/3", 0.2461]], "relaxed_in": "r²SCAN+rVV10", "starting_structure": "a calculated one from the Materials Project"}, "ground_state": {"method": "r²SCAN+rVV10", "program": "our DFT code", "energy_above_hull_meV_per_atom": 0, "magnetic_order": "none"}, "notes_on_the_results": {"notes": ["Aligned by the mean electrostatic potential, HSE06's valence-band top lies 0.31 eV below r²SCAN+rVV10's, and its conduction-band bottom 0.20 eV above r²SCAN+rVV10's, whose gap is 1.17 eV with the supercell's settings. Unless it is said below, a deep level stays put while those edges move, so its depth changes by that edge's shift.", "With r²SCAN+rVV10, VASP also relaxed the states that are stable or nearly so in a larger supercell, of 108 atoms whose images lie 14.0 Å apart, and corrected them likewise. That changed their energies by +0.08 eV at +1. The results include those changes, while the structures and any other state's energy are the first cell's. Counting from the valence-band top, the first cell alone gave (+1/0) shallow, about 0.019 eV from the conduction-band bottom by a hydrogen-like model.", "The level (+1/0) is shallow: no deeper state of its electron was found by a search that began in PBEsol, and a hydrogen-like model with a calculated band mass of 0.68 free-electron masses binds it by roughly 0.019 eV.", "At a charge of +1, it has 6 S at 2.56 to 2.59 Å.", "From its element at 0 K, whatever else that would form, it costs 1.99 eV less.", "With the Fermi level less than 1.39 eV above the valence-band top its energy is below zero, so it would form until it had pushed the Fermi level back."]}, "run_times": {"this_property": ["Our DFT code, r²SCAN single point, 2 runs (3 atoms): 5 s (144 k-points) and 6 s (700 k-points) on 4 vCPUs (AMD EPYC).", "Our DFT code, r²SCAN single point with band energies, 3 runs (3 atoms): from 3 s (144 k-points, bands at 41 k-points) to 6 s (144 k-points, bands at 127 k-points) on 4 vCPUs (AMD EPYC), summing to 13 s.", "Our DFT code, HSE06 single point with band energies (3 atoms, 288 k-points, bands at 3 k-points): 21 s on 16 vCPUs (AMD EPYC).", "Our DFT code, r²SCAN DFPT Γ-point phonons, permittivity and Born charges with their ground state (3 atoms, 288 k-points, 288-point k-mesh for the density and further k-points of its own for the field's response): 17 s on 4 vCPUs (AMD EPYC).", "pydefect, finite-size charge corrections, 8 runs: 2 s each on 4 vCPUs (Intel Xeon), summing to 16 s.", "Its runs, timed or not, include those on the perfect crystal, and any on an element, but not those behind its hull of competing phases."]}}